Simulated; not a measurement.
{"formula": "Na2MnTiSe4", "space_group": "P2/m", "property": "band gap", "method": {"name": "HSE06, without phonons or spin–orbit coupling", "program": "dft", "known_error": "In our tests HSE06 and r²SCAN disagreed on which magnets are half-metals, as on Co₂MnSi and Co₂FeSi, and we have no test of one spin's gap against measurement."}, "notes": ["HSE06 exaggerates a metal's splitting of the spins, and can make a half-metal of one that really has no such gap, or no moments.", "The calculation keeps the crystal's symmetry, so it could miss a gap that needs orbitals or charges to order, or atoms to pair.", "The remaining notes are on the crystal's structure and ground state.", "Without a U, r²SCAN can turn an insulating sulfide or selenide with moments into a metal, as r²SCAN did GaV₄S₈ in our tests, though most such metals had no gap in HSE06 either.", "r²SCAN can give a metal moments that are too large, or that the real one lacks, and can choose the wrong order."], "caution": "The crystal's structure or ground state is in some doubt; see the notes after the results.", "structure": {"cell": {"a": 6.729, "b": 3.77, "c": 7.186, "beta": 108.21}, "sites": [["Na", "1a", 0, 0, 0], ["Na", "1e", 0.5, 0.5, 0], ["Mn", "1f", 0, 0.5, 0.5], ["Ti", "1g", 0.5, 0, 0.5], ["Se", "2m", 0.2426, 0, 0.7071], ["Se", "2n", 0.2746, 0.5, 0.2854]], "relaxed_in": "r²SCAN", "starting_structure": "a calculated one from the Alexandria database"}, "values": {"band_gap_eV": 0.0, "gap_of_one_spin_eV": 1.03}, "ground_state": {"method": "r²SCAN", "program": "dft", "energy_above_hull_meV_per_atom": 5, "band_gap_eV": 0.0, "magnetic_order": "ferromagnetic", "kind_of_order_is_decided_in_this_method": false}, "notes_on_the_results": {"notes": ["The valence and conduction bands overlap, by at least 0.16 eV.", "It is a half-metal in HSE06: the minority spin has a gap of 1.03 eV, with the Fermi level about 0.8 eV above the gap's lower edge.", "In r²SCAN it is a half-metal too.", "The remaining notes are on the crystal's structure and ground state.", "The magnetic order is undecided, since the lowest states are too close to rank with confidence."]}, "run_times": {"this_property": ["HSE06 single point with band energies, 2 runs (8 atoms, 96 k-points, bands at 10 k-points, spin-polarised): 1.9 to 2.0 min each on 16 vCPUs (Intel Xeon).", "PBEsol+U single point, 6 runs (8 atoms, 16 k-points, spin-polarised): 10 to 13 s each on 4 vCPUs (Intel Xeon), summing to 65 s.", "PBEsol+U search for the lowest filling of the orbitals (8 atoms, 16 k-points, spin-polarised, light settings): 3.2 min on 4 vCPUs (Intel Xeon).", "Together these used 81 vCPU-minutes."]}}